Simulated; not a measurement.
{"formula": "MgSeO3·2H2O", "space_group": "P2_1/c", "property": "Seebeck coefficient against doping and temperature", "of": {"carriers": "electrons"}, "method": {"name": "Boltzmann equation at a constant relaxation time, on HSE06's bands with spin–orbit coupling, as our own script fitted them to its levels and r²SCAN's", "program": "The DFT code and BoltzTraP2 26.3.1", "known_error": "In our only tests with gaps over 1 eV in r²SCAN, on three oxides and TiCoSb, whose gaps reach 2.2 eV, it fell short of all 14 measured coefficients, typically by a third. Our checks add no k-points between the lines that a note describes, so a value can occasionally be off by several times what they show, above all where many bands cross near an edge, as in a supercell."}, "notes": ["Each mass is that of one parabolic band with as many electrons and the same conductivity or Seebeck coefficient.", "The values without an axis are for grains of all orientations side by side. In so low a symmetry the axes are the conductivity's principal ones, which are found anew at each doping and temperature.", "While one sign of carrier conducts, the coefficient depends on how the relaxation time changes with energy, and not on its length. The second set of values has scattering in proportion to the density of states, which in doped crystals missed measurements by more, nearly always falling short, and sometimes had the wrong sign.", "The highest power factor is sought among the dopings of 10¹⁷ to 10²¹ per cm³ that give the coefficient the carriers' own sign, and leave the Fermi level within 0.5 eV of the gap.", "Doping only moves the Fermi level in the static crystal's bands, which is crude at 10²¹ per cm³. Phonon drag and polarons are left out, and whether the crystal can be so doped or so heated isn't calculated.", "The remaining notes are on the crystal's structure and ground state.", "The gap in r²SCAN is typically 20 to 30% too narrow, by our tests."], "values": {"net_doping_per_cm3": [1e+18, 1e+19, 1e+20, 1e+21], "seebeck_coefficient_microvolt_per_K": {"300 K": [-599, -402, -213, -74], "600 K": [-694, -496, -300, -122], "900 K": [-738, -540, -342, -151]}, "seebeck_coefficient_with_scattering_by_density_of_states_microvolt_per_K": {"300 K": [-542, -345, -159, -35], "600 K": [-634, -436, -241, -75], "900 K": [-687, -489, -293, -113]}, "seebeck_coefficient_by_axis_microvolt_per_K": {"best conducting": {"300 K": [-600, -402, -213, -74], "600 K": [-692, -494, -299, -122], "900 K": [-737, -539, -342, -152]}, "second": {"300 K": [-590, -393, -204, -67], "600 K": [-687, -488, -294, -122], "900 K": [-739, -541, -344, -159]}, "third": {"300 K": [-612, -415, -227, -83], "600 K": [-707, -508, -312, -121], "900 K": [-739, -541, -342, -140]}}, "conductivity_over_relaxation_time_1e18_per_ohm_m_s": {"300 K": [0.014, 0.14, 1.3, 11], "600 K": [0.012, 0.12, 1.1, 9.8], "900 K": [0.0097, 0.097, 0.96, 8.4]}, "conductivity_over_relaxation_time_by_axis_1e18_per_ohm_m_s": {"best conducting": {"300 K": [0.024, 0.24, 2.4, 20], "600 K": [0.021, 0.21, 2.0, 17], "900 K": [0.017, 0.17, 1.7, 15]}, "second": {"300 K": [0.0097, 0.097, 0.92, 6.9], "600 K": [0.0077, 0.077, 0.75, 6.2], "900 K": [0.0063, 0.063, 0.62, 5.4]}, "third": {"300 K": [0.0067, 0.067, 0.67, 6.7], "600 K": [0.0064, 0.064, 0.64, 5.9], "900 K": [0.0056, 0.056, 0.55, 4.8]}}, "fermi_level_above_the_conduction_band_bottom_eV": {"300 K": [-0.12, -0.05, 0.01, 0.14], "600 K": [-0.29, -0.17, -0.05, 0.11], "900 K": [-0.49, -0.31, -0.13, 0.08]}, "conductivity_mass_in_electron_masses": {"300 K": [2.1, 2.1, 2.1, 2.5], "600 K": [2.4, 2.4, 2.5, 2.9], "900 K": [2.9, 2.9, 2.9, 3.4]}, "seebeck_mass_in_electron_masses": {"300 K": [2.3, 2.3, 2.3, 2.6], "600 K": [2.4, 2.4, 2.4, 2.3], "900 K": [2.2, 2.2, 2.2, 2.1]}, "highest_power_factor_over_relaxation_time_1e10_W_per_m_K2_s": {"300 K": 7.1, "600 K": 16, "900 K": 20}, "doping_at_that_power_factor_per_cm3": {"300 K": 4e+20, "600 K": 6e+20, "900 K": 7e+20}, "seebeck_coefficient_at_that_power_factor_microvolt_per_K": {"300 K": -127, "600 K": -163, "900 K": -179}, "gap_of_these_bands_eV": 6.36}, "structure": {"cell": {"a": 6.476, "b": 8.741, "c": 9.217, "beta": 125.24}, "sites": [["Mg", "4e", 0.1669, 0.1384, 0.0166], ["H", "4e", 0.0764, 0.1291, 0.6416], ["H", "4e", 0.298, 0.0688, 0.6294], ["H", "4e", 0.3137, -0.017, 0.2998], ["H", "4e", 0.435, 0.147, 0.3742], ["Se", "4e", 0.2336, 0.6538, 0.337], ["O", "4e", 0.0908, 0.6715, 0.7632], ["O", "4e", 0.136, 0.5942, 0.4652], ["O", "4e", 0.1607, 0.1422, 0.5818], ["O", "4e", 0.4116, 0.0645, 0.292], ["O", "4e", 0.4622, 0.2014, 0.0044]], "relaxed_in": "r²SCAN", "starting_structure": "a measured one from the Crystallography Open Database"}, "ground_state": {"method": "r²SCAN", "program": "dft", "energy_above_hull_meV_per_atom": 0, "magnetic_order": "none"}, "notes_on_the_results": {"notes": ["The bands are r²SCAN's, corrected by a fit to HSE06's own levels at 36 k-points. Near the edges the fit misses a point that is left out of it by about 2 meV, on average.", "The bands have a gap of 6.36 eV, against a gap of 5.33 eV in r²SCAN with spin–orbit coupling.", "Within 0.3 eV of their bottom, the conduction bands have minima at the zone-boundary point k = (0.5, 0, 0) (one valley) and at the zone-boundary point k = (0.5, 0.5, 0) (one valley, 0.13 eV higher). Here k is in the reciprocal axes of the conventional cell. Valleys with a barrier of under 15 meV between them count as one. Where two bands cross, the interpolation can make the crossing look like a valley.", "The sums count the calculated bands' states within 1.2 eV of the band edges, with BoltzTraP2's limit on the Fermi function's argument (fd._FD_XMAX) set to 60. For the second set, our script finds the mean squared velocity at each energy in bins of 0.005 meV, on up to eight randomly shifted k-meshes.", "BoltzTraP2 interpolated the bands from 385 k-points that symmetry leaves distinct, and misses further points near the edges by about 1 meV. The crystal's lattice planes lie up to 8.7 Å apart, so each k-point near a band edge was put on a line of 12 across the zone, at right angles to those planes. As a check, the sums were repeated with lines of half as many, and with a Fourier series that is smoother from one line to the next, each time with other random shifts. That changes the given tables of Seebeck coefficients and conductivities by 2% or less, with a coefficient's size taken as at least 86 μV/K and at most 500."]}, "run_times": {"this_property": ["r²SCAN+SOC single point with band energies, 5 runs (44 atoms, 24 k-points): from 18 s (bands at 9 k-points) to 2.3 min (bands at 65 k-points) on 16 vCPUs (Intel Xeon), summing to 5.3 min.", "Gaussian-process model of a hybrid's correction to the bands, 3 runs: 1 to 2 s each on 4 vCPUs (AMD EPYC), summing to 4 s.", "HSE06+SOC single point with band energies, 5 runs (44 atoms, 12 k-points, bands at 6 k-points, light settings): 1.9 to 3.1 min each on 32 vCPUs (Intel Xeon), summing to 14 min.", "r²SCAN+SOC single point with band energies, 4 runs (44 atoms, 24 k-points, bands at 65 k-points): 2.2 to 8.1 min each on 16 vCPUs (Intel Xeon), summing to 16 min.", "BoltzTraP2, band interpolation and Boltzmann transport, 3 runs (44 atoms, 18 bands): from 21 s (196 irreducible k-points) to 27 s (385 irreducible k-points) on 4 vCPUs (Intel Xeon), summing to 71 s.", "BoltzTraP2, band interpolation and search for valleys (44 atoms, 18 bands, 131 irreducible k-points): 2 s on 4 vCPUs (Intel Xeon).", "Together these used 13 vCPU-hours."]}}